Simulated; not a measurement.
{"formula": "DyTiO3Cl", "space_group": "C2/m", "property": "phonon spectrum", "method": {"name": "harmonic phonons by finite displacements in r²SCAN", "program": "Our DFT code for the forces and phonopy 4.13 for the interpolation, with our own scripts for the force constants and sums", "known_error": "In our tests of r²SCAN on insulators without moments, the highest optical frequency at Γ, without any longitudinal shift, was typically 1.3% from the measured one (91 crystals) and the entropy at 298 K 1.2% (62), with nine in ten within about 6 and 4%, but one soft polar mode was 30% too low."}, "notes": ["The force constants are from frozen waves at 6 distinct wavevectors, on a superlattice that is at least 7 Å across.", "The LO–TO splitting is from Born charges and ε∞ found by perturbation theory in our DFT code with r²SCAN.", "The optical frequencies at Γ are without the shift of the longitudinal modes.", "The sums over the modes are given whether or not the crystal survives to each temperature, and leave out anharmonicity and thermal expansion.", "The sums also lack the part of the 4f electrons that are held in the core.", "An instability between the calculated wavevectors could be missed, as could a weak one to a uniform strain.", "The Debye temperature is that of a Debye spectrum with the same mean frequency, and can lie far from the usual one, which rests on the sound waves.", "The dispersion's lines are in the reciprocal axes of the conventional cell, and run from Γ up to the wave that doubles the primitive cell. A point with * is interpolated, which is least sure for the lowest branches, and can make a real mode imaginary. At ζ = 0 the longitudinal modes have their shift for that direction. On a superlattice under 10 Å across, a low mode with * can be off by half or more, as one was in our test of HfVGe. Here the interpolation may well make the lowest modes too soft.", "Wavevectors q are in the reciprocal axes of the conventional cell.", "Our tests of these vibrations against measurement had no crystal with a partly filled 4f shell in the core.", "The remaining notes are on the crystal's structure and ground state.", "Dy is calculated as trivalent, with its 4f electrons held in the core, so their moment and levels are left out. Its PAW file is pslibrary's, regenerated with an added f projector that was set by agreement with VASP.", "The gap in r²SCAN is usually too narrow, but the 4f levels that are left out, above all Pr's and Tb's, can really lie inside a wide gap, and make the real one narrower still."], "caution": "Some of these results are doubtful; see the notes after them.", "values": {"has_imaginary_modes": false, "highest_frequency_cm-1": 815, "optical_frequencies_at_gamma_cm-1": [85, 87, 115, 119, 128, 133, 144, 149, 172, 185, 198, 199, 203, 209, 230, 253, 302, 310, 319, 322, 353, 399, 412, 469, 475, 477, 558, 570, 576, 607, 637, 727, 767], "highest_longitudinal_frequency_at_gamma_cm-1": 815, "frequencies_at_zone_boundary_cm-1": {"q = (0, 0, 1/2)": [34, 39, 70, 70, 75, 115, 117, 120, 127, 144, 148, 172, 198, 198, 209, 216, 228, 241, 253, 302, 313, 322, 322, 353, 399, 413, 469, 475, 477, 564, 570, 607, 625, 636, 767, 794], "q = (1, 0, 0)": [64, 83, 83, 89, 93, 98, 115, 119, 130, 139, 152, 164, 175, 200, 201, 225, 233, 257, 281, 294, 316, 327, 342, 346, 379, 449, 457, 461, 478, 501, 569, 608, 641, 695, 737, 806], "q = (1, 0, 1/2)": [64, 76, 89, 91, 98, 100, 108, 108, 132, 151, 152, 164, 166, 200, 214, 224, 227, 257, 278, 289, 318, 329, 342, 346, 380, 449, 451, 466, 478, 503, 570, 608, 630, 703, 744, 804], "q = (1/2, 1/2, 1/2)": [76, 87, 97, 105, 126, 134, 136, 149, 166, 183, 191, 198, 210, 211, 227, 236, 241, 275, 302, 327, 340, 340, 348, 373, 408, 420, 454, 459, 527, 539, 576, 614, 651, 698, 760, 767], "q = (1/2, 1/2, 0)": [77, 94, 99, 101, 126, 133, 143, 143, 164, 191, 193, 199, 205, 216, 216, 235, 241, 276, 303, 327, 340, 340, 349, 374, 408, 420, 453, 460, 527, 539, 576, 612, 656, 694, 759, 768]}, "dispersion_cm-1": {"(ζ, 0, 0)": {"ζ = 0": [0, 0, 0, 85, 87, 115, 119, 128, 144, 144, 149, 174, 186, 198, 199, 209, 220, 230, 253, 302, 313, 322, 353, 377, 399, 442, 469, 475, 477, 564, 570, 607, 637, 655, 767, 809], "ζ = 1/2*": [40, 54, 77, 87, 95, 98, 121, 125, 128, 149, 151, 171, 176, 199, 201, 212, 224, 243, 254, 309, 315, 323, 349, 378, 383, 423, 458, 477, 490, 521, 570, 608, 639, 694, 738, 813], "ζ = 1": [64, 83, 83, 89, 93, 98, 115, 119, 130, 139, 152, 164, 175, 200, 201, 225, 233, 257, 281, 294, 316, 327, 342, 346, 379, 449, 457, 461, 478, 501, 569, 608, 641, 695, 737, 806]}, "(0, ζ, 0)": {"ζ = 0": [0, 0, 0, 85, 87, 115, 128, 133, 144, 148, 149, 171, 185, 198, 199, 203, 209, 230, 290, 302, 310, 319, 322, 399, 412, 469, 475, 477, 549, 558, 576, 607, 637, 679, 727, 767], "ζ = 1/2*": [74, 90, 93, 111, 123, 134, 142, 154, 162, 186, 190, 191, 209, 211, 227, 235, 241, 275, 302, 329, 337, 338, 354, 386, 389, 438, 441, 458, 528, 543, 578, 618, 650, 694, 760, 765], "ζ = 1": [64, 83, 83, 89, 93, 98, 115, 119, 130, 139, 152, 164, 175, 200, 201, 225, 233, 257, 281, 294, 316, 327, 342, 346, 379, 449, 457, 461, 478, 501, 569, 608, 641, 695, 737, 806]}, "(0, 0, ζ)": {"ζ = 0": [0, 0, 0, 85, 87, 115, 119, 128, 139, 144, 149, 173, 198, 199, 200, 209, 230, 246, 253, 302, 311, 322, 322, 353, 399, 412, 469, 475, 477, 564, 570, 607, 625, 637, 767, 795], "ζ = 1/4*": [22, 25, 43, 80, 81, 115, 119, 128, 134, 144, 144, 173, 198, 198, 209, 209, 229, 244, 253, 302, 312, 322, 322, 353, 399, 413, 469, 475, 477, 564, 570, 607, 625, 637, 767, 794], "ζ = 1/2": [34, 39, 70, 70, 75, 115, 117, 120, 127, 144, 148, 172, 198, 198, 209, 216, 228, 241, 253, 302, 313, 322, 322, 353, 399, 413, 469, 475, 477, 564, 570, 607, 625, 636, 767, 794]}}, "density_of_states": {"bin_width_cm-1": 50, "percent_of_modes": [1, 9, 13, 12, 12, 5, 10, 7, 5, 5, 3, 4, 4, 2, 3, 3, 0]}, "mean_frequency_cm-1": 324, "mean_frequency_by_element_cm-1": {"Dy": 129, "Ti": 312, "O": 443, "Cl": 172}, "debye_temperature_of_the_mean_frequency_K": 621, "widest_gap_cm-1": 0, "zero_point_energy_meV_per_atom": 60.2, "vibrational_free_energy_meV_per_atom": {"50 K": 60, "100 K": 58, "200 K": 47, "298 K": 28, "600 K": -68, "1000 K": -250}, "vibrational_entropy_J_per_K_mol_atoms": {"50 K": 1.7, "100 K": 6.1, "200 K": 15.0, "298 K": 22.2, "600 K": 37.5, "1000 K": 49.7}, "isochoric_heat_capacity_J_per_K_mol_atoms": {"50 K": 3.7, "100 K": 9.3, "200 K": 16.3, "298 K": 19.8, "600 K": 23.4, "1000 K": 24.3}, "isochoric_specific_heat_at_298_K_J_per_g_K": 0.405, "mean_on_site_force_constant_N_per_m": {"Dy": 228, "Ti": 352, "O": 218, "Cl": 67}, "rms_displacement_along_one_axis_at_298_K_Å": null, "rms_displacement_along_one_axis_at_0_K_Å": null, "rms_displacement_by_axis_at_298_K_Å": null}, "structure": {"cell": {"a": 9.758, "b": 3.886, "c": 9.818, "beta": 106.74}, "sites": [["Dy", "4i", 0.222, 0, 0.2043], ["Ti", "4i", 0.3811, 0, 0.57], ["O", "4i", 0.1684, 0, 0.4351], ["O", "4i", 0.3502, 0, 0.7483], ["O", "4i", 0.4222, 0, 0.3757], ["Cl", "4i", 0.113, 0, 0.9041]], "relaxed_in": "r²SCAN", "starting_structure": "a calculated one from the Materials Project"}, "ground_state": {"method": "r²SCAN", "program": "our DFT code", "energy_above_hull_meV_per_atom": 0, "magnetic_order_without_4f_moments": "none"}, "notes_on_the_results": {"notes": ["No mode is imaginary at the wavevectors that were calculated. Between them the interpolation dips to 14i cm⁻¹ in a few modes, which is probably its own error.", "The zone's boundary is listed only where a wave doubles the cell. The softest mode there has 60% of its kinetic energy on Dy, 19% on Ti and 17% on O, and moves the atoms mostly along b.", "The spectrum has no gap wider than 6 cm⁻¹.", "The displacements are unsettled and may be far off, and the sums at 50 to 200 K are less sure than the rest, since they rest on the longest waves, which the interpolation makes too soft."]}, "run_times": {"this_property": ["Our DFT code, r²SCAN single point, 97 runs: from 10 s (12 atoms, 64 k-points) to 45 s (24 atoms, 32 k-points) on 4 vCPUs (AMD EPYC), summing to 52 min.", "Our DFT code, r²SCAN DFPT permittivity and Born charges with their ground state (12 atoms, 48 k-points, 192-point k-mesh for the field's response in a reduced basis, 320-point k-mesh for the sum of the electric susceptibility): 1.9 min on 16 vCPUs (AMD EPYC).", "phonopy, phonon spectrum and thermal properties from given force constants (12 atoms): 14 s on 4 vCPUs (Intel Xeon).", "phonopy, phonon density of states from given force constants (12 atoms): 7 s on 4 vCPUs (Intel Xeon).", "phonopy, phonon dispersion from given force constants (12 atoms): 1 s on 4 vCPUs (Intel Xeon).", "Together these used 4.0 vCPU-hours."]}}